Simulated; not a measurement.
{"formula": "Ca2PtP2", "space_group": "C2/m", "property": "band gap", "method": {"name": "HSE06, without phonons or spin–orbit coupling, but for the values that name the coupling", "program": "dft", "known_error": "In our tests HSE06 closed several narrow gaps, of up to 0.3 eV, and an optical one of 0.75 eV. A zero can also be false where the real crystal has a lower symmetry."}, "values": {"band_gap_eV": 0.0, "band_gap_with_spin_orbit_eV": 0.0}, "structure": {"cell": {"a": 10.911, "b": 3.994, "c": 10.345, "beta": 110.56}, "sites": [["Ca", "4i", 0.0888, 0, 0.4041], ["Ca", "4i", 0.2999, 0, 0.8511], ["Pt", "4i", 0.4275, 0, 0.1777], ["P", "4i", 0.0393, 0, 0.9152], ["P", "4i", 0.3399, 0, 0.3588]], "relaxed_in": "r²SCAN", "starting_structure": "a calculated one from the Alexandria database"}, "ground_state": {"method": "r²SCAN", "program": "dft", "energy_above_hull_meV_per_atom": 57, "band_gap_eV": 0.0, "band_gap_with_spin_orbit_eV": 0.0, "magnetic_order": "none"}, "notes_on_the_results": {"notes": ["When HSE06 is made self-consistent with spin–orbit coupling, there is still no gap."]}, "run_times": {"this_property": ["HSE06 single point with band energies (10 atoms, 100 k-points, bands at 8 k-points): 23 s on 16 vCPUs (AMD EPYC).", "r²SCAN+SOC single point with band energies (10 atoms, 144 k-points, with a search for the band edges over many further k-points): 26 s on 16 vCPUs (AMD EPYC).", "HSE06+SOC single point with band energies (10 atoms, 100 k-points, bands at 3 k-points): 2.6 min on 32 vCPUs (AMD EPYC).", "Together these used 96 vCPU-minutes."]}}